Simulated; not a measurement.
{"formula": "HgIn2NpI6", "space_group": "R3", "property": "Mössbauer parameters", "of": {"nucleus": "237Np"}, "method": {"name": "r²SCAN", "program": "dft", "known_error": "In our tests its isomer shifts missed 6 measured ones by 6 mm/s on average, of a range of 92."}, "notes": ["The parameters are for atoms at rest. They are calculated with harder PAW data than usual. Velocities are for the γ ray of 59.54 keV. They are calculated without the U, on the structure and in the magnetic order that r²SCAN+U gave. The coupling is eQVzz, for the ground level's tabulated quadrupole moment Q of +3886 mb (Stone, IAEA, INDC(NDS)-0833, 2021).", "The isomer shift is against NpAl₂, from the density at the nucleus by a straight line that is fitted to the measured shifts of 6 sites. So few sites, of which only one is in a metal, make the known error itself unsure. The one of Np(VI) was missed by 16 mm/s when it was left out of the fit. We haven't compared this nucleus's calculated couplings with measured ones.", "Spin–orbit coupling is left out, which can move the gradients at and beside Hg, In, Np and I. In our tests it moved some heavy elements' by next to nothing, and Bi's in Bi₂Se₃ by over half.", "The gradients are those of the magnetic state, whose order, uneven filling of the orbitals or slight distortion can give a site a gradient or an asymmetry that the structure's symmetry forbids.", "The remaining notes are on the crystal's structure and ground state.", "The ground state's moments on neptunium are the spins alone, without the orbital moments that spin–orbit coupling brings. The real moments on neptunium, and their order, may be quite different, or they may vanish.", "r²SCAN+U can choose the wrong magnetic order, or give one to a crystal that really has none."], "caution": "The crystal's structure or ground state is in some doubt; see the notes after the results.", "structure": {"cell": {"a": 8.383, "c": 24.112}, "sites": [["Hg", "3a", 0, 0, 0], ["In", "3a", 0, 0, 0.1452], ["In", "3a", 0, 0, 0.67], ["Np", "3a", 0, 0, 0.4961], ["I", "9b", 0.0416, 0.3137, 0.4258], ["I", "9b", 0.0699, 0.7173, 0.2365]], "relaxed_in": "r²SCAN+U (U = 1 eV on Np)", "starting_structure": "a calculated one from the Alexandria database"}, "values": {"sites": {"Np": {"isomer_shift_mm_per_s": 4, "quadrupole_coupling_mm_per_s": null}}}, "ground_state": {"method": "r²SCAN+U", "program": "dft", "energy_above_hull_meV_per_atom": 144, "magnetic_order": "antiferromagnetic"}, "notes_on_the_results": {"notes": ["At Np the calculation gives a quadrupole coupling eQVzz of +3.08 mm/s, from Vzz = +1.57 along c and η = 0.02, with Vzz in 10²¹ V/m².", "No quadrupole coupling is given as a value, since the f shell may be partly filled, and this calculation can't be relied on for which of its orbitals are filled.", "No hyperfine field is given, since at Np it usually comes mostly from the 5f electrons' orbital moment, which needs spin–orbit coupling.", "The remaining notes are on the crystal's structure and ground state.", "The crystal's relaxation moved far from the starting structure.", "The spins lie 8.4 Å or more apart and hardly couple, so they would be paramagnetic at all but the lowest temperatures.", "The electrons with a U may settle in several states, and this is the lowest that a search found in this cell.", "The ground state's band edges weren't searched for again with spin–orbit coupling, so its gap with that may be too wide."]}, "run_times": {"this_property": ["r²SCAN single point, 2 runs (20 atoms, spin-polarised): 84 s (12 k-points) and 4.5 min (48 k-points) on 16 vCPUs (Intel Xeon).", "r²SCAN single point with electric field gradients (20 atoms, 48 k-points, spin-polarised, 800 eV cutoff): 8.7 min on 32 vCPUs (Intel Xeon).", "Together these used 6.2 vCPU-hours."]}}